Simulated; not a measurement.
{"formula": "K2NaInCl6", "space_group": "P2_1/c", "property": "band gap", "method": {"name": "HSE06, without phonons or spin–orbit coupling, but for the values that name the coupling", "program": "dft"}, "notes": ["Coordinates of k are in the reciprocal axes of the conventional cell."], "caution": "The crystal's structure or ground state is in some doubt; see the notes after the results.", "values": {"band_gap_eV": 5.1, "gap_type": "indirect", "valence_top_at": "zone-boundary point k = (0.5, 0, 0)", "conduction_bottom_at": "Γ", "least_direct_gap_eV": 5.15, "least_direct_gap_at": "Γ", "band_gap_with_spin_orbit_eV": 5.09}, "structure": {"cell": {"a": 7.017, "b": 7.377, "c": 12.298, "beta": 124.53}, "sites": [["K", "4e", 0.2266, 0.0739, 0.7508], ["Na", "2a", 0, 0, 0], ["In", "2d", 0.5, 0, 0.5], ["Cl", "4e", 0.1596, 0.1864, 0.4545], ["Cl", "4e", 0.2725, 0.7104, 0.4551], ["Cl", "4e", 0.3512, 0.0173, 0.26]], "relaxed_in": "r²SCAN+rVV10", "starting_structure": "a calculated one from the Alexandria database"}, "ground_state": {"method": "r²SCAN+rVV10", "program": "dft", "energy_above_hull_meV_per_atom": 0, "band_gap_eV": 4.29, "magnetic_order": "none"}, "notes_on_the_results": {"notes": ["The gap with spin–orbit coupling is HSE06's, less the 0.01 eV that the coupling takes from the gap in r²SCAN on this structure.", "The remaining notes are on the crystal's structure and ground state.", "Learned potentials relaxed some other structures of this formula and put them higher, and DFT didn't calculate them, so one may still be lower."], "on_the_method": {"known_error": "In our tests on ten ionic halides to which it gave 4 to 6 eV, HSE06 was 1.1 to 2.6 eV narrower than the measured band gap."}}, "run_times": {"this_property": ["HSE06 single point with band energies (20 atoms, 12 k-points, bands at 7 k-points): 28 s on 16 vCPUs (Intel Xeon).", "r²SCAN single point (20 atoms, 24 k-points): 16 s on 4 vCPUs (Intel Xeon).", "r²SCAN single point (20 atoms, 72 k-points): 15 s on 16 vCPUs (Intel Xeon).", "r²SCAN single point with band energies, 2 runs (20 atoms, 24 k-points): 13 s (bands at 35 k-points) and 24 s (bands at 54 k-points) on 16 vCPUs (Intel Xeon).", "r²SCAN+SOC single point with band energies (20 atoms, 24 k-points, with a search for the band edges over many further k-points): 28 s on 16 vCPUs (Intel Xeon).", "Together these used 30 vCPU-minutes.", "Of these, the runs added for a study of the band edges with spin–orbit coupling (methods run: r²SCAN, r²SCAN+SOC) used 22 vCPU-minutes.", "A calculation may also rest on runs that weren't added for it."]}}